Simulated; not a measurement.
{"formula": "AgGaP2Se6", "space_group": "P-31c", "property": "point defect", "of": {"defect": "F on Se's site"}, "method": {"name": "r²SCAN+rVV10 supercell at one k-point, searched from several starting structures in PBEsol, corrected for its size, and set against HSE06's band edges", "program": "VASP 6.6.1, with our DFT code for the band edges and the permittivity, and pydefect 0.10.1 for the correction"}, "notes": ["Charges from +1 to −1 were calculated, in a supercell of 60 atoms whose images lie 11.0 Å apart. There, at one mean-value k-point, away from Γ, VASP relaxed eleven defect structures with PBEsol, and then, with r²SCAN+rVV10, the best at each charge that the defect held. A relaxation stops, often at its first step in the second functional, once it is predicted to gain under 4 meV more in the first or 8 meV in the second, and that gain is counted. One that runs out of steps may have up to 50 meV left. The size correction (after Kumagai and Oba) uses a static permittivity of 6.4 to 18.6 by axis.", "F₂ is taken as no richer than at 1000 K and 1 bar, and all else is at 0 K.", "Only the nearest neighbours are listed, so longer bonds may be left out.", "The remaining notes are on the crystal's structure and ground state.", "A real form can lie above another if it is made at high pressure or temperature. DFT can also misrank two forms, as r²SCAN puts rutile above anatase, and hcp Co above bcc.", "r²SCAN+rVV10 puts Cu's and Ag's filled d levels too high, so such a compound's gap is typically 0.6 to 1.1 eV too narrow, and can close."], "caution": "The crystal's structure or ground state is in some doubt; see the notes after the results.", "structure": {"cell": {"a": 6.372, "c": 13.404}, "sites": [["Ag", "2c", "1/3", "2/3", 0.25], ["Ga", "2a", 0, 0, 0.25], ["P", "4f", "1/3", "2/3", 0.6665], ["Se", "12i", 0.0171, 0.32, 0.6222]], "relaxed_in": "r²SCAN+rVV10", "starting_structure": "a measured one from the Crystallography Open Database"}, "values": {"host_band_gap_eV": 1.36, "stable_charges": [1, -1], "transition_levels": [{"charges": "+1/-1", "above_valence_band_eV": 0.72, "below_conduction_band_eV": 0.64}], "formation_energy_with_fermi_level_at_valence_band_top_eV": {"+1": 0.35, "0": 1.47, "-1": 1.8}, "formation_energy_with_fermi_level_in_mid_gap_eV": 1.03, "growth_for_these_energies": {"favours_the_defect": "most", "chemical_potentials_from_elements_at_0_K_eV": {"F": -3.38, "Se": -0.13}, "in_equilibrium_with": ["solid PSe from the Materials Project", "solid Ag₂PSe₃ from the Materials Project", "solid GaF₃ from the Materials Project"]}}, "ground_state": {"method": "r²SCAN+rVV10", "program": "our DFT code", "energy_above_hull_meV_per_atom": 6, "magnetic_order": "none"}, "notes_on_the_results": {"notes": ["Aligned by the mean electrostatic potential, HSE06's valence-band top lies 0.36 eV below r²SCAN+rVV10's, and its conduction-band bottom 0.22 eV above r²SCAN+rVV10's, whose gap is 0.78 eV with the supercell's settings. Unless it is said below, a deep level stays put while those edges move, so its depth changes by that edge's shift.", "The level (+1/−1) takes more than one electron at once (negative U), and there the charge 0 lies 0.40 eV higher.", "At a charge of +1, it has 1 P at 1.59 Å, where Se had 1 P at 2.20 Å and 1 Ga at 2.62 Å (of which 1 Ga is now 3.55 Å away), and lies 0.8 Å off the site. At a charge of −1, it has 1 Ga at 1.85 Å, where Se had 1 P at 2.20 Å and 1 Ga at 2.62 Å (of which 1 P is now 2.70 Å away), and lies 1.0 Å off the site.", "The following capture's numbers are only for information, and aren't settled, since its level may in truth be shallow. At a charge of 0 the defect can capture an electron from the conduction-band bottom, which frees 1.04 eV. The atoms then move, by 3.0 amu^½ Å in mass-weighted distance, and give 0.20 eV to phonons, so the emission peaks at 0.84 eV. Of that relaxation, 0.08 eV is the correction for the cell's size, mostly for the ions' polarisation beyond it. The motion and its forces are only those within the cell. By the forces that set off that motion, the phonons' mean energy is 24 meV, and so the Huang–Rhys factor is 8.0. That makes the band 0.16 eV wide at half its height in the cold, and 0.25 eV at 300 K. The two states' parabolas cross 0.90 eV up, which is the classical barrier to capture without light. Any error in HSE06's gap passes into these energies. This capture is at the level (0/−1), 0.32 eV above the valence-band top and 1.04 eV below the conduction-band bottom. That isn't among the levels above, since the state at a charge of 0 misses being stable by 0.40 eV where it comes nearest. In that state, with one unpaired electron and 53% of the atoms' spin on two Se and one Ag, it has 1 Ga at 1.84 Å, where Se had 1 P at 2.20 Å and 1 Ga at 2.62 Å (of which 1 P is now 2.71 Å away), and lies 0.9 Å off the site.", "The remaining notes are on the crystal's structure and ground state.", "The crystal lies 6 meV per atom above another structure of this formula, a measured one (COD 1509346) in space group Pbca."], "on_the_method": {"known_error": "Twenty donors' levels were 0.15 eV from measured ones on average, but the seven deeper than 0.1 eV were 0.4 off and the worst 1.4; formation energies were 0.5 eV off for Schottky and Frenkel pairs, nearly all in halides, and a like calculation of neutral oxygen vacancies was 0.8 eV off."}}, "run_times": {"this_property": ["Our DFT code, r²SCAN single point, 2 runs (20 atoms): 14 s (32 k-points) and 25 s (108 k-points) on 4 vCPUs (AMD EPYC).", "Our DFT code, r²SCAN single point with band energies, 3 runs (20 atoms, 75 k-points): from 13 s (bands at 33 k-points) to 18 s (bands at 54 k-points) on 16 vCPUs (AMD EPYC), summing to 44 s.", "Our DFT code, HSE06 single point with band energies (20 atoms, 48 k-points, bands at 2 k-points): 2.4 min on 32 vCPUs (AMD EPYC).", "Our DFT code, r²SCAN single point with band energies (20 atoms, 48 k-points, bands at 4 k-points): 22 s on 4 vCPUs (AMD EPYC).", "Our DFT code, r²SCAN DFPT Γ-point phonons, permittivity and Born charges with their ground state (20 atoms, 75 k-points, 147-point k-mesh for the density and further k-points of its own for the field's response): 2.8 min on 16 vCPUs (AMD EPYC).", "pydefect, finite-size charge corrections, 21 runs: 2 to 6 s each on 4 vCPUs, summing to 51 s.", "Its runs, timed or not, include those on the perfect crystal, and any on an element, but not those behind its hull of competing phases."]}}